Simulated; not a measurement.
{"formula": "Zr2Co2Sn", "space_group": "P4/mbm", "property": "magnetic ground state among collinear orders", "method": {"name": "r²SCAN", "program": "dft", "known_error": "On metals of V to Ni other than oxides and halides in our tests, it told rightly whether a magnet has a net moment or is an antiferromagnet in 82 of 96, made strong magnets' net moments 14% too large on average, and gave moments to 13 of 22 that have no magnetic order. Its competing phases and elements may have used any of our builds. Put on one zero, their energies agreed within 0.13 meV per atom in nine of ten, but about one magnetic run in fifty ended in another state."}, "notes": ["The moments are spins alone, and a site's is that within a sphere whose radius is about 0.4 of its atom's shortest bond.", "The values with spin–orbit coupling rest on a further run, with no atom moved and the spins started along c. All the others leave it out.", "r²SCAN puts the magnetic metals Cr, Fe and Co too low in energy beside many of their compounds, so one that has been made can seem unstable, most of all where that element is among its competing phases.", "Plain r²SCAN's moments in the antiferromagnetic metals that we tested were about right where the measured ones are large, but 1 to 2 μB too high where those are about 2 μB or less. Plain r²SCAN also gives moments, small or large, to many metals that have no magnetic order."], "caution": "Some of these results are doubtful; see the notes after them.", "values": {"magnetic_order": "antiferromagnetic", "kind_of_order_is_decided_in_this_method": true, "net_moment_μB_per_formula_unit": 0.0, "site_moments_μB": {"Co": [1.45, -1.45]}, "with_spin_orbit": {"sizes_of_spin_moments_μB": {"Co": 1.44}}, "without_it_on_the_same_k_points": {"sizes_of_spin_moments_μB": {"Co": 1.45}}, "list_of_orders": [{"order": "the ground state's order (spins opposed in none of the Co–Co pairs at 2.38 Å, none at 3.42 Å and all at 4.03 Å)", "energy_meV_per_magnetic_atom": -70}, {"order": "spins opposed in none of the Co–Co pairs at 2.38 Å, none at 3.42 Å and half at 4.03 Å", "energy_meV_per_magnetic_atom": -32}, {"order": "parallel spins", "energy_meV_per_magnetic_atom": 0}, {"order": "spins opposed in none of the Co–Co pairs at 2.38 Å, all at 3.42 Å and half at 4.03 Å", "energy_meV_per_magnetic_atom": 5.8}, {"order": "spins opposed in all of the Co–Co pairs at 2.38 Å, none at 3.42 Å and half at 4.03 Å", "energy_meV_per_magnetic_atom": 82}]}, "structure": {"cell": {"a": 7.15, "c": 3.406}, "sites": [["Zr", "4g", 0.1738, 0.6738, 0], ["Co", "4h", 0.3816, 0.8816, 0.5], ["Sn", "2b", 0, 0, 0.5]], "relaxed_in": "r²SCAN", "starting_structure": "a calculated one from the Alexandria database"}, "ground_state": {"method": "r²SCAN", "program": "dft", "energy_above_hull_meV_per_atom": 20}, "notes_on_the_results": {"notes": ["By their coarse meshes of k-points, the list's energies can be several meV off.", "Spins are parallel out to 3.41 Å, and opposed in all of the Co–Co pairs at 4.04 Å and in none at 4.16 Å. The spins form (100) layers 1.7 to 1.9 Å apart, two up and two down.", "This is the lowest state found from 12 collinear starts. The list's distances and energies, per Co, are from rougher runs with fewer k-points, on the structure relaxed from parallel spins. With the two compared states relaxed and with the full k-points, this state lies 71 meV per Co below parallel spins. The list leaves out further states, from +8.3 up."]}}